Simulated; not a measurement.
{"formula": "Li2IrIn", "space_group": "F-43m", "property": "electron–phonon coupling and superconductivity", "method": {"name": "Harmonic phonons and their coupling to the electrons by linear response in r²SCAN, without spin–orbit coupling, and then the isotropic Eliashberg equations, with an assumed μ* of 0.13, the conventional value (arXiv:cond-mat/9604124), which we take at the phonons' root mean square energy", "program": "dft", "known_error": "In our tests on 39 superconductors it gave 0.3 to 5.5 times the measured transition temperature, and typically 1.3 times, on 20 its λ was typically 1.5 times the value inferred from experiment, and a few metals that hardly superconduct, or don't, got transitions of up to 12 K."}, "notes": ["The mesh of phonons stands for a supercell 13 Å wide. The electrons' smearing of 0.4 eV, with which the phonons were calculated, can hide a weak charge-density wave. For the sums over the Fermi surface, the phonons and their coupling were interpolated onto a much denser mesh.", "Spin–orbit coupling is left out, which may matter with Ir.", "A transition temperature of zero means that none was found down to 0.1 K."], "caution": "Some of these results are doubtful; see the notes after them.", "values": {"electron_phonon_coupling_lambda": 0.27, "lambda_by_the_element_that_moves": {"Li": 0.06, "Ir": 0.12, "In": 0.09}, "three_lowest_branches_share_of_lambda_percent": 60, "most_strongly_coupled_share_of_the_zone_that_gives_half_of_lambda_percent": 42, "superconducting_temperature_K": 0.0, "superconducting_temperature_at_other_mu_star_K": {"0.10": 0, "0.16": 0}, "superconducting_temperature_anisotropic_K": 0.0, "sommerfeld_coefficient_with_phonon_enhancement_mJ_per_K2_per_mol_of_formula_units": 3.5, "states_of_both_spins_at_fermi_level_per_eV_per_atom": 0.29, "plasma_energy_eV": 6.2, "root_mean_square_fermi_speed_1e6_m_per_s": 0.87, "coupling_weighted_logarithmic_mean_phonon_energy_meV": 12, "coupling_weighted_root_mean_square_phonon_energy_meV": 22, "lambda_times_mean_square_phonon_energy_meV2": 130, "phonon_energy_below_which_half_of_lambda_lies_meV": 8.8, "highest_phonon_energy_meV": 51}, "structure": {"cell": {"a": 6.262}, "sites": [["Li", "4a", 0, 0, 0], ["Li", "4c", 0.25, 0.25, 0.25], ["Ir", "4b", 0.5, 0.5, 0.5], ["In", "4d", 0.75, 0.75, 0.75]], "relaxed_in": "r²SCAN", "starting_structure": "a calculated one from the Materials Project"}, "ground_state": {"method": "r²SCAN", "program": "dft", "energy_above_hull_meV_per_atom": 35, "magnetic_order": "none"}, "notes_on_the_results": {"notes": ["With an eighth of the points on the mesh for the Fermi surface, λ comes out within 1%. The full mesh's density of states is within 3% of the converged one. The phonons' own mesh wasn't refined. The phonons were calculated directly at none of the wavevectors that would double the primitive cell, so an instability there could be missed."]}, "run_times": {"this_property": ["r²SCAN single point (4 atoms, 5×5×5 k-mesh): 5 s on 4 vCPUs (Intel Xeon).", "r²SCAN relaxation, 2 runs (4 atoms, 4 steps): 6 s (9×9×9 k-mesh) and 11 s (15×15×15 k-mesh) on 4 vCPUs (Intel Xeon).", "r²SCAN DFPT electron–phonon coupling with its ground state, Boltzmann resistivity and Eliashberg equations (4 atoms, 9×9×9 k-mesh, 3×3×3 q-mesh, 22×22×22 fine k- and q-mesh): 8.2 min on 16 vCPUs (Intel Xeon).", "Together these used 2.2 vCPU-hours."]}}